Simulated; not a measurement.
{"formula": "YSc3S6", "space_group": "P2_1/m", "property": "Seebeck coefficient against doping and temperature", "of": {"carriers": "electrons"}, "method": {"name": "Boltzmann equation at a constant relaxation time, on HSE06's bands with spin–orbit coupling, as our own script fitted them to its levels and r²SCAN's", "program": "The DFT code and BoltzTraP2 26.3.1", "known_error": "In our only tests with gaps over 1 eV in r²SCAN, on three oxides and TiCoSb, whose gaps reach 2.2 eV, it fell short of all 14 measured coefficients, typically by a third. Our checks add no k-points between the lines that a note describes, so a value can occasionally be off by several times what they show, above all where many bands cross near an edge, as in a supercell."}, "notes": ["Each mass is that of one parabolic band with as many electrons and the same conductivity or Seebeck coefficient.", "The values without an axis are for grains of all orientations side by side. In so low a symmetry the axes are the conductivity's principal ones, which are found anew at each doping and temperature.", "While one sign of carrier conducts, the coefficient depends on how the relaxation time changes with energy, and not on its length. The second set of values has scattering in proportion to the density of states, which in doped crystals missed measurements by more, nearly always falling short, and sometimes had the wrong sign.", "The highest power factor is sought among the dopings of 10¹⁷ to 10²¹ per cm³ that give the coefficient the carriers' own sign, and leave the Fermi level within 0.5 eV of the gap.", "Doping only moves the Fermi level in the static crystal's bands, which is crude at 10²¹ per cm³. Phonon drag and polarons are left out, and whether the crystal can be so doped or so heated isn't calculated."], "values": {"net_doping_per_cm3": [1e+18, 1e+19, 1e+20, 1e+21], "seebeck_coefficient_microvolt_per_K": {"300 K": [-470, -275, -106, -15], "600 K": [-556, -358, -170, -34], "900 K": [-601, -403, -210, -54]}, "seebeck_coefficient_with_scattering_by_density_of_states_microvolt_per_K": {"300 K": [-425, -232, -71, -15], "600 K": [-509, -313, -130, -26], "900 K": [-560, -363, -174, -38]}, "seebeck_coefficient_by_axis_microvolt_per_K": {"best conducting": {"300 K": [-470, -275, -108, -17], "600 K": [-562, -364, -179, -37], "900 K": [-612, -414, -222, -58]}, "second": {"300 K": [-467, -272, -103, -9], "600 K": [-547, -350, -162, -22], "900 K": [-587, -389, -194, -40]}, "third": {"300 K": [-477, -281, -103, -1], "600 K": [-546, -348, -149, -23], "900 K": [-576, -377, -177, -51]}}, "conductivity_over_relaxation_time_1e18_per_ohm_m_s": {"300 K": [0.038, 0.38, 3.7, 21], "600 K": [0.036, 0.36, 3.4, 22], "900 K": [0.033, 0.33, 3.1, 22]}, "conductivity_over_relaxation_time_by_axis_1e18_per_ohm_m_s": {"best conducting": {"300 K": [0.069, 0.68, 6.6, 52], "600 K": [0.065, 0.65, 6.3, 52], "900 K": [0.062, 0.62, 6.1, 51]}, "second": {"300 K": [0.028, 0.28, 2.6, 9.0], "600 K": [0.025, 0.25, 2.4, 10], "900 K": [0.022, 0.22, 2.0, 10]}, "third": {"300 K": [0.018, 0.18, 1.8, 3.0], "600 K": [0.017, 0.17, 1.6, 3.8], "900 K": [0.014, 0.14, 1.3, 4.5]}}, "undoped_seebeck_coefficient_microvolt_per_K": {"900 K": 30}, "undoped_seebeck_coefficient_with_scattering_by_density_of_states_microvolt_per_K": {"900 K": 12}, "undoped_seebeck_coefficient_by_axis_microvolt_per_K": {"best conducting": {"900 K": 581}, "second": {"900 K": -507}, "third": {"900 K": -7}}, "undoped_conductivity_over_relaxation_time_1e18_per_ohm_m_s": {"900 K": 0.00034}, "undoped_conductivity_over_relaxation_time_by_axis_1e18_per_ohm_m_s": {"best conducting": {"900 K": 0.00042}, "second": {"900 K": 0.00042}, "third": {"900 K": 0.00017}}, "undoped_carriers_of_each_sign_per_cm3": {"900 K": 5000000000000000.0}, "fermi_level_above_the_conduction_band_bottom_eV": {"300 K": [-0.08, -0.01, 0.08, 0.4], "600 K": [-0.21, -0.09, 0.06, 0.4], "900 K": [-0.36, -0.18, 0.02, 0.4]}, "conductivity_mass_in_electron_masses": {"300 K": [0.73, 0.74, 0.77, 1.3], "600 K": [0.79, 0.79, 0.83, 1.3], "900 K": [0.86, 0.87, 0.9, 1.3]}, "seebeck_mass_in_electron_masses": {"300 K": [0.83, 0.83, 0.83, 0.49], "600 K": [0.81, 0.81, 0.79, 0.57], "900 K": [0.77, 0.77, 0.75, 0.61]}, "highest_power_factor_over_relaxation_time_1e10_W_per_m_K2_s": {"300 K": 4.3, "600 K": 9.9, "900 K": 14}, "doping_at_that_power_factor_per_cm3": {"300 K": 6e+19, "600 K": 1e+20, "900 K": 2e+20}, "seebeck_coefficient_at_that_power_factor_microvolt_per_K": {"300 K": -140, "600 K": -159, "900 K": -170}, "gap_of_these_bands_eV": 1.55}, "structure": {"cell": {"a": 10.63, "b": 3.762, "c": 10.804, "beta": 109.54}, "sites": [["Y", "2e", 0.0488, 0.25, 0.1974], ["Sc", "2e", 0.1612, 0.25, 0.5878], ["Sc", "2e", 0.441, 0.25, 0.3348], ["Sc", "2e", 0.682, 0.25, 0.9992], ["S", "2e", 0.1177, 0.25, 0.965], ["S", "2e", 0.3929, 0.25, 0.559], ["S", "2e", 0.4744, 0.25, 0.1129], ["S", "2e", 0.7335, 0.25, 0.7697], ["S", "2e", 0.7995, 0.25, 0.2504], ["S", "2e", 0.92, 0.25, 0.5913]], "relaxed_in": "r²SCAN", "starting_structure": "a calculated one from the Alexandria database"}, "ground_state": {"method": "r²SCAN", "program": "dft", "energy_above_hull_meV_per_atom": 30, "magnetic_order": "none"}, "notes_on_the_results": {"notes": ["The bands are r²SCAN's, corrected by a fit to HSE06's own levels at 36 k-points. Near the edges the fit misses a point that is left out of it by about 3 meV, on average.", "The bands have a gap of 1.55 eV, against a gap of 1.03 eV in r²SCAN with spin–orbit coupling.", "Within 0.3 eV of their bottom, the conduction bands have minima at Γ (one valley).", "The sums count the calculated bands' states within 1.2 eV of the band edges, with BoltzTraP2's limit on the Fermi function's argument (fd._FD_XMAX) set to 60. For the second set, our script finds the mean squared velocity at each energy in bins of 0.005 meV, on up to eight randomly shifted k-meshes.", "BoltzTraP2 interpolated the bands from 414 k-points that symmetry leaves distinct, and misses further points near the edges by about 1 meV. The crystal's lattice planes lie up to 10.2 Å apart, so each k-point near a band edge was put on a line of 12 across the zone, at right angles to those planes. As a check, the sums were repeated with lines of half as many, and with a Fourier series that is smoother from one line to the next, each time with other random shifts. That changes the given tables of Seebeck coefficients and conductivities by 4% or less, with a coefficient's size taken as at least 86 μV/K and at most 500.", "The undoped values hang on the gap, and the coefficient above all on the assumption that electrons and holes have the same relaxation time. At 900 K they hold only for a perfect crystal, since a real one's defects can outnumber so few carriers. At 300 and 600 K so few carriers cross the gap that they aren't given.", "The remaining notes are on the crystal's structure and ground state.", "The crystal lies 30 meV per atom above another structure of this formula, one from our own calculations in space group C2/m.", "At its size, the gap in r²SCAN is typically 20 to 40% too narrow, by our tests, and can be under half the real one."]}, "run_times": {"this_property": ["r²SCAN+SOC single point with band energies, 5 runs (20 atoms, 24 k-points): from 18 s (bands at 6 k-points) to 54 s (bands at 82 k-points) on 16 vCPUs, summing to 3.3 min.", "Gaussian-process model of a hybrid's correction to the bands, 3 runs: 1 to 2 s each on 4 vCPUs (Intel Xeon), summing to 4 s.", "HSE06+SOC single point with band energies, 4 runs (20 atoms, 15 k-points, light settings): from 61 s (bands at 9 k-points) to 1.8 min (bands at 6 k-points) on 32 vCPUs, summing to 5.5 min.", "r²SCAN+SOC single point with band energies, 3 runs (20 atoms, 24 k-points): from 1.9 min (bands at 81 k-points) to 4.1 min (bands at 80 k-points) on 16 vCPUs (Intel Xeon), summing to 8.0 min.", "BoltzTraP2, band interpolation and Boltzmann transport, 3 runs (20 atoms, 12 bands): from 15 s (369 irreducible k-points) to 21 s (414 irreducible k-points) on 4 vCPUs (AMD EPYC), summing to 55 s.", "BoltzTraP2, band interpolation and search for valleys (20 atoms, 12 bands, 178 irreducible k-points): 3 s on 4 vCPUs (AMD EPYC).", "Together these used 6.0 vCPU-hours."]}}